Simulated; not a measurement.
{"formula": "Li3NiCoMnO6", "space_group": "C2", "property": "the optical frequencies, with the atoms that move in each", "method": {"name": "lattice dynamics at Γ, starting from the crystal as relaxed in optB88-vdW", "program": "VASP 6.6.1", "run_in": "optB88-vdW", "as_run": ["VASP calculated the vibrations at Γ from displacements in optB88-vdW, for the relaxed crystal, in its magnetic order."], "in_general": "The harmonic frequencies at the zone centre of the primitive cell are calculated in the ground state's own method and magnetic order, for a metal or an insulator. They leave out the longitudinal shift, anharmonicity and the rest of the zone, so they can't show that a crystal is stable. Against 15 or more crystals' measurements, r²SCAN's and HSE06's highest frequency was typically 2 or 3% off, more if soft. Our DFT code gives the force constants, or VASP the forces on displaced atoms, from which our own scripts take them. The scripts impose the crystal's symmetry and the acoustic sum rule, and find the modes.", "caveats": ["The real crystal has Ni, Co and Mn mixed on one site. This is an ordered model of it."]}, "notes": ["VASP calculated the vibrations at Γ from displacements in optB88-vdW, for the relaxed crystal, in its magnetic order."], "structure": {"cell": {"a": 4.983, "b": 8.628, "c": 5.006, "beta": 109.49}, "sites": [["Li", "2a", 0, 0, 0], ["Li", "2a", 0, 0.3301, 0], ["Li", "2a", 0, 0.6709, 0], ["Ni", "2b", 0, 0.1659, 0.5], ["Co", "2b", 0, 0.8328, 0.5], ["Mn", "2b", 0, 0.4994, 0.5], ["O", "4c", 0.2248, 0.6649, 0.7275], ["O", "4c", 0.2476, 0.491, 0.2762], ["O", "4c", 0.2489, 0.3424, 0.7245]], "relaxed_in": "optB88-vdW", "starting_structure": "a calculated one from the Materials Project"}, "values": {"lowest_optical_vibration_at_Γ_in_cm⁻¹": 178, "highest_vibration_at_Γ_without_the_longitudinal_shift_in_cm⁻¹": 576}, "notes_on_the_results": {"notes": ["Optical vibrations at Γ in cm⁻¹, each with the element that has the largest share of its kinetic energy: 178 (63% Ni), 207 (87% Li), 225 (91% Li), 245 (36% Mn), 263 (68% Ni), 271 (64% Ni), 301 (37% Li), 307 (64% Li), 311 (40% Mn), 332 (75% Li), 341 (89% Li), 364 (56% Li), 367 (56% Li), 372 (71% O), 374 (67% O), 383 (67% O), 396 (72% Li), 413 (49% Li), 426 (85% O), 430 (84% O), 438 (73% O), 445 (91% O), 450 (88% O), 474 (72% O), 477 (65% O), 478 (98% O), 486 (94% O), 499 (96% O), 513 (76% O), 516 (80% O), 529 (38% O), 536 (99% O), 576 (100% O). In a polar crystal these are the transverse frequencies.", "Each element's frequency in cm⁻¹, if one of its atoms moved in every primitive cell, all in step, with the other atoms held, as a root mean square over sites and directions: Li 339, Ni 244, Co 341, Mn 327 and O 443. The root mean square of all the frequencies at Γ, with the three acoustic ones as zero, is 388 cm⁻¹."]}, "run_times": {"this_calculation": ["VASP, optB88-vdW forces in one displaced cell for Γ phonons, 42 runs (12 atoms, 240 k-points, spin-polarised): 3.2 to 8.6 min each on 16 vCPUs, summing to 3.9 h."]}}